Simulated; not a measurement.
{"formula": "Rh2Pt8Ag", "space_group": "C2/m", "property": "relaxed structure and formation energy", "method": {"name": "r²SCAN", "program": "dft", "known_error": "On alloys and other crystals with few anions or none in our tests, it missed measured formation enthalpies by 0.05 eV per atom and volumes by 1.5% on average. Its competing phases and elements may have used any of our builds. Put on one zero, their energies agreed within 0.13 meV per atom in nine of ten, but about one magnetic run in fifty ended in another state."}, "notes": ["A learned potential took the relaxation's first steps, and DFT finished it. No distortion of lower symmetry was looked for, except any that an order of spins or orbitals brings, so the crystal may be unstable against one.", "The values with spin–orbit coupling rest on a further run, with no atom moved and the spins started along c. All the others leave it out.", "The hull is built from a list of measured and predicted phases of these elements, in the same method. Most of those were relaxed by a learned potential and then loosely by DFT, which in a few left the potential's cell as it was.", "In our tests the cohesive energies of 22 transition metals missed by 0.4 eV per atom on average, and a compound carries its elements' errors in proportion.", "The states at the Fermi level are averaged over about 0.1 eV.", "A label such as Pt1 counts that element's sites, in the structure's order.", "The formation energy is relative to fcc Rh, fcc Pt and fcc Ag.", "Our list of phases has no other structure of this formula, so none was compared.", "The magnetic orders were compared without spin–orbit coupling, which is strong on Rh, and can change which is lowest.", "r²SCAN can give a metal moments that are too large, or that the real one lacks, and can choose the wrong order."], "structure": {"cell": {"a": 14.231, "b": 3.909, "c": 6.228, "beta": 105.14}, "sites": [["Rh", "4i", 0.2731, 0, 0.3659], ["Pt", "4i", 0.0939, 0, 0.4572], ["Pt", "4i", 0.1838, 0, 0.9149], ["Pt", "4i", 0.3609, 0, 0.8091], ["Pt", "4i", 0.4517, 0, 0.276], ["Ag", "2a", 0, 0, 0]], "relaxed_in": "r²SCAN", "before_relaxation": {"source": "a calculated one from the Alexandria database", "space_group": "C2/m", "cell": {"a": 14.294, "b": 3.952, "c": 6.272, "beta": 105.33}, "sites": [["Rh", "4i", 0.2743, 0, 0.3653], ["Pt", "4i", 0.0942, 0, 0.4565], ["Pt", "4i", 0.1833, 0, 0.9149], ["Pt", "4i", 0.3607, 0, 0.8091], ["Pt", "4i", 0.4527, 0, 0.2762], ["Ag", "2a", 0, 0, 0]]}}, "values": {"formation_energy_eV_per_atom": 0.0, "energy_above_hull_meV_per_atom": 33, "cohesive_energy_eV_per_atom": 5.38, "band_gap_eV": 0.0, "states_at_fermi_level_per_eV_per_atom": 1.26, "unenhanced_sommerfeld_coefficient_mJ_per_K2_per_mol_of_atoms": 2.97, "density_g_per_cm3": 18.61, "volume_Å3_per_atom": 15.2, "magnetic_order": "ferromagnetic", "kind_of_order_is_decided_in_this_method": true, "net_moment_μB_per_formula_unit": 4.17, "formation_energy_with_spin_orbit_eV_per_atom": 0.003, "band_gap_with_spin_orbit_eV": 0.0, "states_at_fermi_level_with_spin_orbit_per_eV_per_atom": 1.27, "dimensions_of_bonding": 3, "is_polar": false, "nearest_neighbours_Å": {"Rh–Pt": 2.72, "Pt–Pt": 2.73, "Pt–Ag": 2.8}, "neighbours": {"Rh": "10 Pt at 2.72 to 2.80 Å and 2 Rh at 2.76 Å [cuboctahedron]", "Pt1": "3 Rh (2 at 2.74 and 1 at 2.75 Å), 8 Pt at 2.75 to 2.86 Å and 1 Ag at 2.81 Å [cuboctahedron]", "Pt2": "8 Pt at 2.73 to 2.80 Å, 3 Rh (1 at 2.76 and 2 at 2.80 Å) and 1 Ag at 2.80 Å [cuboctahedron]", "Pt3": "3 Rh (1 at 2.72 and 2 at 2.75 Å), 7 Pt at 2.75 to 2.86 Å and 2 Ag at 2.81 Å [cuboctahedron]", "Pt4": "1 Rh at 2.74 Å, 9 Pt at 2.75 to 2.86 Å and 2 Ag at 2.80 Å [cuboctahedron]", "Ag": "12 Pt (6 at 2.80 and 6 at 2.81 Å) [cuboctahedron]"}, "shortest_distances_of_other_pairs_Å": {"Ag–Ag": 3.91, "Rh–Ag": 3.96}, "lowest_mixture_of_other_formulas": [{"formula": "RhPt4", "space_group": "I4/m", "share_of_atoms": 0.455, "formation_energy_eV_per_atom": -0.02, "structure_is_from": "Alexandria"}, {"formula": "RhPt3", "space_group": "I4/mmm", "share_of_atoms": 0.364, "formation_energy_eV_per_atom": -0.025, "structure_is_from": "the Materials Project"}, {"formula": "PtAg", "space_group": "R-3m", "share_of_atoms": 0.182, "formation_energy_eV_per_atom": -0.082, "structure_is_from": "the Materials Project"}], "energy_above_that_mixture_meV_per_atom": 33}, "run_times": {"relaxation_and_ground_state": ["The learned potential PET-MAD, first guess at the structure, which DFT may not use (11 atoms): 10 s on 4 vCPUs (AMD EPYC).", "r²SCAN single point, 2 runs (11 atoms): 29 s (315 k-points, light settings) and 30 s (72 k-points, spin-polarised) on 4 vCPUs (Intel Xeon).", "r²SCAN single point, 18 runs (spin-polarised): from 16 s (11 atoms, 336 k-points, light settings) to 1.7 min (22 atoms, 294 k-points) on 16 vCPUs (Intel Xeon), summing to 13 min.", "r²SCAN relaxation, 3 runs (spin-polarised): from 36 s (11 atoms, 225 k-points, 5 steps) to 67 s (11 atoms, 588 k-points, 4 steps) on 16 vCPUs, summing to 2.6 min.", "r²SCAN single point, 15 runs (spin-polarised, light settings): from 99 s to 6.8 min (both of those: 22 atoms, 180 k-points) on 16 vCPUs (Intel Xeon), summing to 62 min.", "r²SCAN single point with band energies (11 atoms, 588 k-points, bands at 383 k-points, spin-polarised): 2.4 min on 16 vCPUs (Intel Xeon).", "r²SCAN single point with density of states (11 atoms, 135 k-points, 1,080-point k-mesh for the density of states, spin-polarised): 24 s on 16 vCPUs (Intel Xeon).", "r²SCAN+SOC single point with density of states (11 atoms, 135 k-points, 1,080-point k-mesh for the density of states): 2.9 min on 16 vCPUs (Intel Xeon).", "Together these used 22 vCPU-hours."]}}